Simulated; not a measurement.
{"formula": "Mn2Pd9Zn", "space_group": "P4/mmm", "property": "magnetic moments under pressure", "method": {"name": "r²SCAN, from cells of slightly less and more volume with the shape and atoms relaxed, at 0 K", "program": "dft", "known_error": "In our tests of r²SCAN on three strongly magnetic metals, the net moment's fall with pressure was within 12% of the measured one in two of them, but three times too small in YFe₂, and in 29 crystals whose d ln m/d ln V was 1 or more, another meta-GGA found no magnetic order in half, and typically differed by a factor of two in the rest."}, "notes": ["The remaining notes are on the crystal's structure and ground state.", "r²SCAN can give a metal moments that are too large, or that the real one lacks, and can choose the wrong order."], "values": {"log_moment_slope_with_log_volume": 0.28, "hydrostatic_bulk_modulus_GPa": 164}, "structure": {"cell": {"a": 3.89, "c": 11.69}, "sites": [["Mn", "2g", 0, 0, 0.3313], ["Pd", "1c", 0.5, 0.5, 0], ["Pd", "2e", 0, 0.5, 0.5], ["Pd", "2h", 0.5, 0.5, 0.3332], ["Pd", "4i", 0, 0.5, 0.1652], ["Zn", "1a", 0, 0, 0]], "relaxed_in": "r²SCAN", "starting_structure": "a calculated one from the Alexandria database"}, "ground_state": {"method": "r²SCAN", "program": "dft", "energy_above_hull_meV_per_atom": 19, "magnetic_order": "antiferromagnetic"}, "notes_on_the_results": {"notes": ["With 2% less and more volume (steps of 0.02 in ln V), and the shape and atoms relaxed, in the same magnetic order, the pressure changes by +3.46 and −3.10 GPa, which is a bulk modulus of 164 GPa. Each 1% of volume changes a by 0.34% and c by 0.33%.", "The integral of the spin density's size, which is 0.89 μB per atom, changes by −0.57% when squeezed and by +0.53% when stretched, so d ln m/d ln V is 0.28."]}, "run_times": {"this_property": ["r²SCAN relaxation in a fixed cell, 5 runs (24 atoms, 324 k-points, spin-polarised): from 77 s (4 steps) to 2.4 min (3 steps) on 16 vCPUs, summing to 9.0 min."]}}